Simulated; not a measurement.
{"material": "amorphous Si₀.₆Al₀.₄O₀.₇₂N₀.₇₂ on GaN", "family": "amorphous insulators on GaN and silicon carbide", "design": {"channel": "GaN", "host": "Si", "guest": "Al", "share": 0.4, "nitrogen": 0.5}, "what": "one cell of amorphous Si₀.₆Al₀.₄O₀.₇₂N₀.₇₂", "formula": "Al20N36O36Si30", "method": "Quenched from the melt with the learned potential PET-MAD, which also gave the vibrations, and relaxed with its cell in r²SCAN (our DFT code). The gap with vibrations is from one snapshot, so its difference from the gap at rest is noisy. A gap is at Γ. It passes over one filled level for every 20 anions, and up to as many empty ones that are spread over fewer than ten atoms. The optical permittivity is from r²SCAN in VASP.", "check_against_measurements": {"summary": "Barriers for holes were compared with 18 photoemission values from three groups, mostly of simple oxides on GaN. A change of insulator within one group's values was 0.63 eV off, against 1.03 eV for predicting no change, but among the metal oxides alone it was hardly better than predicting no change. Barriers for electrons failed the same check (1.6 eV off, no better than no change), and oxynitrides, the interface's own dipole and the other properties are unchecked.", "properties": {"barrier for holes": {"bar": "missed, with an error in a change of 0.63 eV, where 0.5 was allowed and predicting no change gives 1.03", "least_change_taken_as_resolved": "0.65 eV"}}, "failed": {"barrier for electrons": "an error in a change of 1.63 eV, against a bar of 0.50 and 1.60 for predicting no change"}}, "known_limit": "Against 12 measured cases on GaN and SiC, ten of this method's conduction edges were within about 0.8 eV, as often high as low. MgO's was about 3 eV too low, and that of an oxide of Al and Ti 1.5 eV too high. So a change in the barrier for electrons between insulators was no better than predicting none.", "caveats": ["By our own rule, a cell is partly crystallised if its cations' strongest Bragg peak is over half a perfect crystal's. Glassy ones have 0.15 to 0.4 of it, and some lie between.", "The hybrid's gaps of these glasses can miss those of real films by about 2 eV either way. Silica's is 9.9 eV against a measured 8.9 (Afanas'ev and Stesmans, 2000), and MgO's barriers on GaN are 2.3 eV for holes and 0.1 for electrons, against a measured 1.2 and 2.8 (Supardan and colleagues, 2019)."], "quench_ps": 13.8, "partly_crystallised": false, "density_g_cm3": 2.587, "optical_permittivity_zz": 3.038, "gap_ev": {"r2scan": 3.582, "hse06": 4.495, "dielectric_dependent_pbe0": 5.954, "dielectric_dependent_pbe0_with_vibrations": 5.8}, "cations": {"Al": {"anions_around": 4.15, "median_bond_angstrom": 1.843}, "Si": {"anions_around": 3.933, "median_bond_angstrom": 1.702}}, "largest_force_left_ev_angstrom": 0.032, "structure_from_learned_potential": {"lattice_angstrom": [[11.68, 0.0, 0.0], [0.0, 11.68, 0.0], [0.0, 0.0, 11.68]], "sites_fractional": [["Si", 0.4466, 0.9081, 0.8743], ["O", 0.0271, 0.8109, 0.4714], ["N", 0.6141, 0.1355, 0.1331], ["O", 0.1254, 0.7089, 0.1827], ["Si", 0.6198, 0.8728, 0.9827], ["O", 0.9644, 0.4421, 0.9148], ["N", 0.5726, 0.3084, 0.7213], ["Al", 0.7296, 0.3135, 0.7053], ["Al", 0.387, 0.44, 0.5514], ["Si", 0.0626, 0.5957, 0.7226], ["O", 0.4441, 0.501, 0.6776], ["O", 0.8619, 0.071, 0.4586], ["O", 0.9389, 0.78, 0.0288], ["Al", 0.9847, 0.7498, 0.1679], ["N", 0.52, 0.4459, 0.9061], ["Al", 0.7081, 0.3979, 0.1244], ["N", 0.1466, 0.0696, 0.9906], ["Si", 0.648, 0.7491, 0.8174], ["N", 0.1425, 0.5014, 0.045], ["Al", 0.2151, 0.3529, 0.7404], ["O", 0.801, 0.4446, 0.5055], ["N", 0.4824, 0.1179, 0.5594], ["N", 0.4073, 0.2275, 0.0197], ["Si", 0.4898, 0.1025, 0.0638], ["N", 0.6508, 0.7606, 0.6673], ["N", 0.4692, 0.8529, 0.5393], ["Al", 0.2182, 0.9293, 0.0027], ["O", 0.093, 0.9021, 0.667], ["O", 0.6885, 0.2201, 0.577], ["N", 0.8658, 0.0406, 0.0284], ["Al", 0.7871, 0.4314, 0.3607], ["Si", 0.5562, 0.745, 0.5609], ["O", 0.1607, 0.2369, 0.42], ["N", 0.6316, 0.1087, 0.3697], ["Al", 0.9937, 0.0827, 0.952], ["Si", 0.9176, 0.4227, 0.5814], ["O", 0.6494, 0.773, 0.2893], ["N", 0.1522, 0.4967, 0.7881], ["Si", 0.2945, 0.0023, 0.2401], ["O", 0.9849, 0.603, 0.3782], ["Si", 0.9754, 0.9461, 0.723], ["Si", 0.4661, 0.3635, 0.017], ["N", 0.727, 0.31, 0.267], ["O", 0.8689, 0.8715, 0.6728], ["Si", 0.4234, 0.626, 0.3878], ["N", 0.8804, 0.3043, 0.6609], ["Si", 0.408, 0.5551, 0.1592], ["O", 0.2422, 0.8462, 0.517], ["Si", 0.8759, 0.3272, 0.9315], ["N", 0.5183, 0.9844, 0.9836], ["Al", 0.8761, 0.5406, 0.8156], ["Si", 0.7583, 0.8458, 0.5998], ["O", 0.1663, 0.3152, 0.9141], ["N", 0.9379, 0.5348, 0.6716], ["O", 0.3136, 0.907, 0.8924], ["N", 0.9881, 0.6624, 0.8358], ["Si", 0.1365, 0.3099, 0.5349], ["Si", 0.357, 0.8689, 0.4471], ["O", 0.3511, 0.7486, 0.3541], ["O", 0.2554, 0.3746, 0.5835], ["O", 0.1301, 0.6823, 0.6352], ["N", 0.0368, 0.4097, 0.4912], ["N", 0.4964, 0.5876, 0.2648], ["O", 0.1504, 0.7757, 0.9658], ["Al", 0.2189, 0.2049, 0.0048], ["Si", 0.1087, 0.4436, 0.9156], ["N", 0.3292, 0.6576, 0.1124], ["N", 0.3591, 0.4223, 0.1302], ["N", 0.3754, 0.9834, 0.3626], ["Si", 0.9767, 0.2162, 0.7235], ["Si", 0.8755, 0.2933, 0.2107], ["O", 0.1758, 0.0607, 0.2721], ["Al", 0.7161, 0.0959, 0.4981], ["Si", 0.0209, 0.7792, 0.908], ["Al", 0.3654, 0.2544, 0.1832], ["N", 0.7287, 0.8505, 0.882], ["O", 0.6824, 0.9671, 0.5799], ["O", 0.3421, 0.539, 0.4478], ["N", 0.5278, 0.7816, 0.9005], ["Si", 0.8756, 0.0776, 0.3259], ["N", 0.7659, 0.404, 0.8501], ["N", 0.2714, 0.8956, 0.1497], ["Al", 0.523, 0.9834, 0.62], ["Si", 0.1983, 0.4207, 0.1543], ["O", 0.5645, 0.3637, 0.1128], ["Al", 0.4749, 0.1055, 0.4034], ["Si", 0.7547, 0.8429, 0.229], ["O", 0.4869, 0.9624, 0.7568], ["N", 0.7024, 0.8828, 0.1012], ["O", 0.379, 0.0908, 0.1639], ["Si", 0.5448, 0.2453, 0.591], ["N", 0.9246, 0.4092, 0.2801], ["N", 0.9469, 0.2162, 0.8705], ["N", 0.878, 0.7817, 0.2653], ["O", 0.7219, 0.5525, 0.3023], ["N", 0.8362, 0.315, 0.0712], ["O", 0.4894, 0.3407, 0.5065], ["O", 0.795, 0.9896, 0.2561], ["N", 0.9824, 0.9154, 0.8662], ["Al", 0.9174, 0.7327, 0.4113], ["Al", 0.8492, 0.9016, 0.9648], ["Al", 0.74, 0.0435, 0.1103], ["Si", 0.0298, 0.4746, 0.357], ["N", 0.9525, 0.1738, 0.2576], ["O", 0.3531, 0.3312, 0.794], ["O", 0.7893, 0.7751, 0.4866], ["O", 0.472, 0.2345, 0.2939], ["N", 0.5522, 0.648, 0.4573], ["N", 0.1074, 0.256, 0.6701], ["O", 0.9526, 0.0785, 0.6964], ["Al", 0.1168, 0.1933, 0.2839], ["Al", 0.2718, 0.7611, 0.2145], ["N", 0.2009, 0.2723, 0.1626], ["O", 0.7011, 0.5234, 0.0418], ["Al", 0.1873, 0.65, 0.0488], ["Si", 0.4701, 0.3997, 0.7705], ["Si", 0.6628, 0.4942, 0.9126], ["Si", 0.6156, 0.2051, 0.2646], ["Si", 0.6233, 0.6416, 0.3239], ["Si", 0.1202, 0.8066, 0.5706], ["O", 0.6954, 0.6127, 0.8365], ["O", 0.1518, 0.4685, 0.2785]]}, "structure_after_r2scan": {"lattice_angstrom": [[11.396, 0.088, 0.04], [0.088, 11.73, 0.143], [0.04, 0.143, 11.823]], "sites_fractional": [["Si", 0.4411, 0.9189, 0.8705], ["O", 0.0247, 0.8063, 0.4712], ["N", 0.6154, 0.1339, 0.1326], ["O", 0.1268, 0.7074, 0.1817], ["Si", 0.6164, 0.8728, 0.9795], ["O", 0.9653, 0.4452, 0.9124], ["N", 0.5728, 0.3042, 0.7204], ["Al", 0.7322, 0.3179, 0.7089], ["Al", 0.385, 0.4404, 0.5542], ["Si", 0.0668, 0.5974, 0.7202], ["O", 0.4383, 0.4948, 0.6809], ["O", 0.8526, 0.0534, 0.4633], ["O", 0.9396, 0.7745, 0.0256], ["Al", 0.9814, 0.7447, 0.1655], ["N", 0.5137, 0.4419, 0.9048], ["Al", 0.7111, 0.4064, 0.1192], ["N", 0.1427, 0.0723, 0.9979], ["Si", 0.6452, 0.7525, 0.8166], ["N", 0.1454, 0.5016, 0.0434], ["Al", 0.2133, 0.3463, 0.7389], ["O", 0.803, 0.4497, 0.5028], ["N", 0.5128, 0.1178, 0.5424], ["N", 0.4025, 0.2294, 0.0217], ["Si", 0.4894, 0.1051, 0.061], ["N", 0.6527, 0.7614, 0.669], ["N", 0.4746, 0.8533, 0.5366], ["Al", 0.2151, 0.9322, 0.0076], ["O", 0.096, 0.9082, 0.6584], ["O", 0.6998, 0.2312, 0.5758], ["N", 0.862, 0.034, 0.023], ["Al", 0.792, 0.4369, 0.3592], ["Si", 0.5634, 0.7435, 0.5597], ["O", 0.1521, 0.2281, 0.4227], ["N", 0.6689, 0.1262, 0.3578], ["Al", 0.9906, 0.0844, 0.953], ["Si", 0.92, 0.4292, 0.5815], ["O", 0.638, 0.7744, 0.2922], ["N", 0.1566, 0.4932, 0.7844], ["Si", 0.2961, 0.0007, 0.2395], ["O", 0.9876, 0.6005, 0.3798], ["Si", 0.978, 0.9471, 0.7229], ["Si", 0.4625, 0.3626, 0.0197], ["N", 0.725, 0.3274, 0.2607], ["O", 0.8745, 0.8678, 0.6739], ["Si", 0.4206, 0.6243, 0.3948], ["N", 0.8844, 0.313, 0.6652], ["Si", 0.4112, 0.5497, 0.1677], ["O", 0.2428, 0.8516, 0.5085], ["Si", 0.8773, 0.3308, 0.9322], ["N", 0.5166, 0.9905, 0.9782], ["Al", 0.876, 0.5432, 0.8128], ["Si", 0.7623, 0.8459, 0.6018], ["O", 0.165, 0.3158, 0.9183], ["N", 0.9387, 0.5411, 0.6691], ["O", 0.3055, 0.92, 0.8918], ["N", 0.9919, 0.6613, 0.8339], ["Si", 0.1366, 0.3013, 0.5363], ["Si", 0.3629, 0.8696, 0.4427], ["O", 0.3541, 0.7497, 0.3535], ["O", 0.2591, 0.3622, 0.5822], ["O", 0.1371, 0.6873, 0.6366], ["N", 0.0421, 0.4099, 0.4942], ["N", 0.4956, 0.5781, 0.2764], ["O", 0.1565, 0.772, 0.9662], ["Al", 0.2143, 0.2057, 0.0111], ["Si", 0.1131, 0.4462, 0.9146], ["N", 0.3362, 0.6556, 0.1163], ["N", 0.3606, 0.419, 0.1344], ["N", 0.3881, 0.9834, 0.3568], ["Si", 0.9753, 0.2159, 0.7265], ["Si", 0.8763, 0.2965, 0.2126], ["O", 0.1753, 0.0576, 0.2765], ["Al", 0.7123, 0.0992, 0.5124], ["Si", 0.0258, 0.775, 0.9061], ["Al", 0.3596, 0.2498, 0.1863], ["N", 0.729, 0.8476, 0.8816], ["O", 0.6833, 0.9672, 0.5897], ["O", 0.333, 0.5448, 0.4582], ["N", 0.5209, 0.7904, 0.8954], ["Si", 0.8252, 0.0835, 0.3342], ["N", 0.7639, 0.4085, 0.8508], ["N", 0.2747, 0.8957, 0.1509], ["Al", 0.5233, 0.9812, 0.6176], ["Si", 0.1962, 0.4185, 0.1556], ["O", 0.5691, 0.356, 0.1085], ["Al", 0.4923, 0.1009, 0.391], ["Si", 0.7479, 0.8385, 0.2278], ["O", 0.4771, 0.9743, 0.7516], ["N", 0.6946, 0.8762, 0.0993], ["O", 0.3784, 0.0915, 0.1631], ["Si", 0.5536, 0.2514, 0.5867], ["N", 0.9334, 0.4071, 0.2816], ["N", 0.9441, 0.2179, 0.8713], ["N", 0.872, 0.7708, 0.2629], ["O", 0.7306, 0.5625, 0.3037], ["N", 0.8425, 0.3229, 0.0718], ["O", 0.4933, 0.3468, 0.5047], ["O", 0.7862, 0.9763, 0.2537], ["N", 0.9888, 0.912, 0.8637], ["Al", 0.9155, 0.7299, 0.4093], ["Al", 0.8513, 0.898, 0.9607], ["Al", 0.7386, 0.0335, 0.1104], ["Si", 0.0362, 0.4734, 0.3593], ["N", 0.9274, 0.1686, 0.2671], ["O", 0.3517, 0.3182, 0.7942], ["O", 0.7842, 0.7764, 0.4878], ["O", 0.4765, 0.2294, 0.2932], ["N", 0.5526, 0.6447, 0.4623], ["N", 0.1096, 0.2477, 0.6719], ["O", 0.9452, 0.0796, 0.7026], ["Al", 0.099, 0.1825, 0.2922], ["Al", 0.2743, 0.7595, 0.2139], ["N", 0.1925, 0.2706, 0.1666], ["O", 0.6893, 0.5301, 0.038], ["Al", 0.1922, 0.6482, 0.0512], ["Si", 0.4662, 0.3923, 0.7725], ["Si", 0.6561, 0.4969, 0.9103], ["Si", 0.6216, 0.2192, 0.2509], ["Si", 0.6223, 0.6416, 0.329], ["Si", 0.1207, 0.8096, 0.5672], ["O", 0.6904, 0.6146, 0.8347], ["O", 0.1607, 0.4705, 0.279]]}, "run_times": ["r²SCAN and HSE06 on the channel's crystal in our DFT code (4 atoms): 11 s on 16 vCPUs (Intel Xeon).", "melt, quench and vibrations of the glass with PET-MAD, 6 runs (122 atoms): 2,355 to 3,455 s each on 4 vCPUs (AMD EPYC).", "r²SCAN relaxation of the glass in our DFT code, 6 runs (122 atoms): 114 to 512 s each on 16 vCPUs (AMD EPYC, Intel Xeon).", "levels of the glass in our DFT code, once with HSE06 and twice with dielectric-dependent PBE0, 6 runs (122 atoms): 150 to 488 s each on 16 vCPUs (AMD EPYC, Intel Xeon).", "melt and quench of the insulator on the channel with PET-MAD, 10 runs (312 atoms): 882 to 1,394 s each on 16 vCPUs (AMD EPYC, Intel Xeon).", "r²SCAN relaxation of the stack in our DFT code, 10 runs (402 atoms): 335 to 996 s each on 16 vCPUs (AMD EPYC, Intel Xeon)."]}